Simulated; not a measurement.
{"material": "amorphous SiO₂/largely crystalline HfO₂ with an oxide layer of 50% Nb and 50% Ti", "family": "dipole layers between amorphous silica and largely crystalline hafnia", "design": {"dopant": "Nb", "codopant": "Ti", "share": 50}, "added_cations_1e14_per_cm2": {"Nb": 3.63, "Ti": 3.63}, "method": "Learned potentials made this structure. NEP89 quenched the two films, and PET-MAD relaxed them, and then, with every mass set to 25 u, melted the middle of the stack at 5000 K, held it at 3200 K for 4.5 ps, cooled it to 1400 K in 9 ps and then to 100 K, and relaxed it. r²SCAN at 500 eV (PAW, Γ point, dipole correction) then relaxed it for up to 12 steps, towards 0.12 eV/Å. Atoms tagged 0 stayed where the potentials put them, and those tagged 2 moved as one body. The undoped stacks' and crystalline oxides' values were calculated beforehand in the DFT code, with the same PAW files. A threshold shift is the vacuum step of a blank, which is the same stack with a layer of HfO₂, less this stack's.", "check_against_measurements": "This method missed its check: for six elements, differences between mean shifts were 0.32 V off, where 0.25 was allowed and predicting no change gives 0.44. That supports a large change's direction, and not its size. The other quantities are unchecked. No measured shift was compared for Nb. Measured with Ti alone, in other stacks: about +0.25 V for 1 nm of its oxide (Maeng et al., Applied Physics Letters 96, 082905, 2010).", "limits": "There is no silicon channel, gate metal or fixed charge, and the layer was put at the interface by hand. The potentials have no explicit long-range electrostatics. PET-MAD's energies favour large dipoles more than r²SCAN's do, so it probably exaggerates differences between layers. The slab's free faces can set its gap. The melt's height is fixed by an assumed volume for each oxide, which the added thickness mostly repeats.", "note": "This is one small glass. Its step scatters from glass to glass by 0.6 to 1.2 V, depending on the layer, so only the mean of many is a prediction. A state's shares are as the DFT code divides it among the atoms, and another division would give other shares.", "zero_of_the_shifts": "The blank only adds HfO₂ to HfO₂, which should shift nothing, yet its vacuum step lies 0.26 ± 0.05 V from that of the stack with no layer, for an unknown cause. So the zero of these shifts is unsure by about that much, and those from the blank were mostly more negative than the measured ones. This layer's mean shift is negative from the blank and positive from the stack with no layer, so the calculation doesn't show which way it moves a threshold.", "threshold_shift_of_all_cells_V": {"mean": -0.101, "standard_error": 0.06, "cells": 127, "mean_from_the_stack_with_no_layer": 0.162}, "r2SCAN": {"vacuum_step_hafnia_less_silica_eV": -1.122, "slab_gap_eV": 2.962, "highest_filled_state_shares": {"O": 0.95, "Si": 0.0, "Hf": 0.05, "Nb": 0.0, "Ti": 0.0}, "lowest_empty_state_shares": {"O": 0.25, "Si": 0.01, "Hf": 0.02, "Nb": 0.38, "Ti": 0.34}, "threshold_shift_V": 0.019, "largest_force_left_eV_per_angstrom": 0.114, "dopants": {"Nb": {"effective_coordination_number": 4.44, "oxygen_bond_angstrom": 1.918, "share_of_its_oxygens_on_Si": 0.39, "share_of_its_oxygens_on_Hf": 0.33}, "Ti": {"effective_coordination_number": 4.45, "oxygen_bond_angstrom": 1.887, "share_of_its_oxygens_on_Si": 0.22, "share_of_its_oxygens_on_Hf": 0.5}}, "Si_O_Si_bridges": 41, "oxygens_on_one_Si": 14, "O_O_bonds": 0}, "structure_from_the_learned_potentials": {"cell_angstrom": [10.5, 10.5, 29.0], "elements": "O Si O Si O O Si Si O Si O Si O O O O Si O O O O Si Si O O O Si O O O O O Si O O O O Si O O O O Si O O Si Si Si O O O Si O O Si O O O O O O Si Si O O O O O Si Si Si Si O O O O O Hf O Hf O Hf O O O O Hf O O O Hf O O O Hf Hf O O O O O Hf O O O Hf O O O O O Hf Hf Hf Hf Hf Hf O O Hf O O O O Hf Hf O Hf O O Hf O Hf O O O O Hf Hf Hf O O O O O O O O Nb O O O O O Ti O Ti Nb O Ti Nb O O Ti O Nb O O O O", "tags": "11000111100000111010100001100110101010001001010000001100100111111111110012121112111122121221121111122122122212211212212221221212222211112212121111111111111111111111111111", "positions_angstrom": [[3.692, 5.566, 15.53], [7.686, 3.721, 10.41], [5.775, 4.204, 5.393], [0.482, 7.724, 6.036], [7.397, 4.171, 7.403], [2.96, 3.601, 9.726], [6.383, 10.374, 11.224], [4.927, 6.562, 15.235], [7.225, 3.544, 11.979], [7.151, 4.893, 5.956], [1.87, 5.605, 8.271], [2.647, 4.184, 8.282], [4.549, 8.046, 6.294], [10.038, 4.964, 7.267], [6.989, 2.589, 9.498], [7.19, 5.136, 9.891], [6.447, 6.511, 9.634], [0.224, 9.252, 5.492], [7.605, 7.661, 9.561], [6.677, 8.81, 7.407], [9.679, 2.112, 12.154], [1.114, 0.074, 5.944], [10.056, 5.0, 5.636], [2.691, 8.866, 8.197], [0.391, 0.531, 7.312], [1.317, 4.327, 11.475], [2.84, 3.64, 11.322], [0.072, 7.45, 7.612], [1.223, 1.496, 5.163], [10.359, 5.937, 9.845], [2.928, 10.14, 12.614], [8.544, 4.627, 5.132], [2.785, 9.217, 9.743], [0.797, 4.043, 5.156], [5.102, 0.869, 11.456], [3.434, 2.932, 5.447], [6.667, 10.106, 9.642], [5.918, 7.465, 6.925], [4.088, 4.281, 7.546], [10.306, 6.548, 5.154], [3.264, 1.104, 15.306], [8.363, 1.619, 7.497], [0.286, 5.98, 8.292], [9.294, 3.676, 10.174], [2.669, 10.062, 5.998], [7.554, 6.85, 16.904], [9.507, 0.617, 8.12], [7.537, 9.067, 8.752], [5.611, 6.534, 8.217], [2.092, 7.518, 5.984], [8.942, 9.605, 8.224], [4.738, 3.371, 6.35], [10.236, 10.143, 12.428], [9.74, 0.84, 9.798], [7.131, 2.637, 7.887], [1.788, 3.089, 7.409], [9.625, 4.978, 12.379], [5.706, 2.26, 7.12], [6.842, 6.506, 5.988], [6.116, 6.302, 16.35], [4.202, 8.592, 10.197], [9.427, 0.678, 11.421], [4.813, 7.959, 11.556], [5.961, 9.013, 12.046], [3.583, 7.63, 12.558], [1.607, 8.587, 10.698], [4.658, 8.154, 15.193], [2.883, 0.304, 10.056], [3.457, 0.723, 11.536], [10.276, 4.734, 10.926], [1.808, 2.898, 5.772], [3.081, 8.616, 6.632], [0.264, 5.534, 18.036], [2.02, 9.035, 23.864], [8.764, 2.686, 19.773], [5.52, 9.033, 23.86], [2.554, 8.133, 19.602], [0.203, 6.808, 19.663], [10.444, 8.207, 18.056], [3.771, 2.636, 23.426], [0.659, 1.12, 15.288], [3.77, 9.74, 19.57], [7.624, 0.726, 17.87], [0.779, 5.874, 15.288], [3.773, 4.105, 22.035], [7.273, 4.104, 22.044], [7.426, 1.957, 16.07], [2.029, 6.592, 23.809], [1.915, 5.653, 20.242], [0.27, 4.108, 22.048], [7.27, 2.631, 23.431], [4.613, 3.135, 16.824], [5.602, 0.086, 20.215], [9.02, 6.591, 23.816], [3.718, 6.535, 19.795], [0.232, 1.372, 19.78], [8.639, 1.321, 14.511], [0.049, 0.54, 17.952], [2.24, 3.855, 13.915], [2.024, 3.784, 23.856], [7.275, 1.379, 21.845], [4.468, 10.07, 15.819], [3.779, 6.633, 21.85], [0.263, 1.382, 21.85], [7.814, 0.424, 11.727], [5.523, 5.222, 22.332], [0.268, 9.354, 22.05], [7.274, 6.632, 21.854], [8.845, 8.044, 19.891], [3.769, 9.353, 22.044], [9.019, 3.783, 23.864], [9.196, 4.162, 18.497], [2.164, 5.496, 16.9], [3.772, 7.884, 23.437], [0.19, 7.774, 16.069], [0.27, 7.887, 23.444], [9.021, 5.224, 22.34], [2.002, 0.287, 20.155], [5.522, 1.34, 23.796], [7.271, 7.884, 23.44], [3.77, 1.378, 21.844], [7.156, 3.516, 17.571], [7.273, 9.351, 22.046], [5.522, 6.589, 23.81], [8.96, 9.542, 18.269], [0.269, 2.636, 23.434], [3.789, 5.265, 18.2], [5.522, 10.467, 22.327], [0.273, 6.634, 21.858], [9.019, 9.035, 23.868], [2.019, 10.471, 22.333], [5.518, 3.781, 23.857], [7.067, 7.116, 19.77], [10.035, 3.69, 14.447], [4.199, 4.353, 11.888], [9.256, 5.403, 20.191], [2.019, 1.344, 23.801], [9.019, 10.471, 22.334], [7.122, 1.431, 19.7], [2.024, 5.224, 22.334], [1.13, 6.727, 12.808], [9.017, 1.34, 23.807], [7.163, 3.433, 14.516], [5.22, 8.006, 19.676], [9.351, 2.824, 16.778], [5.565, 6.64, 10.991], [5.621, 5.9, 13.859], [9.473, 9.528, 15.96], [5.678, 4.173, 13.148], [1.894, 3.373, 16.473], [0.922, 8.881, 14.38], [7.36, 8.262, 17.744], [8.989, 0.148, 20.108], [2.027, 7.412, 16.837], [10.118, 10.456, 14.497], [2.803, 2.146, 11.89], [8.742, 2.968, 13.467], [5.43, 4.019, 18.241], [5.638, 5.433, 20.037], [0.47, 2.101, 16.878], [1.797, 8.45, 12.61], [4.014, 10.06, 17.686], [6.078, 0.593, 15.628], [3.324, 2.849, 15.343], [4.72, 2.985, 14.058], [0.778, 4.923, 13.68], [7.716, 5.856, 18.228], [8.828, 6.831, 15.962], [5.501, 2.719, 19.495], [0.583, 2.966, 18.692]]}, "structure_after_r2SCAN": {"cell_angstrom": [10.5, 10.5, 29.0], "elements": "O Si O Si O O Si Si O Si O Si O O O O Si O O O O Si Si O O O Si O O O O O Si O O O O Si O O O O Si O O Si Si Si O O O Si O O Si O O O O O O Si Si O O O O O Si Si Si Si O O O O O Hf O Hf O Hf O O O O Hf O O O Hf O O O Hf Hf O O O O O Hf O O O Hf O O O O O Hf Hf Hf Hf Hf Hf O O Hf O O O O Hf Hf O Hf O O Hf O Hf O O O O Hf Hf Hf O O O O O O O O Nb O O O O O Ti O Ti Nb O Ti Nb O O Ti O Nb O O O O", "tags": "11000111100000111010100001100110101010001001010000001100100111111111110012121112111122121221121111122122122212211212212221221212222211112212121111111111111111111111111111", "positions_angstrom": [[3.708, 5.967, 15.441], [7.736, 3.777, 10.366], [5.775, 4.204, 5.393], [0.482, 7.724, 6.036], [7.397, 4.171, 7.403], [2.966, 3.636, 9.736], [6.439, 10.397, 11.227], [4.93, 6.958, 15.09], [7.29, 3.66, 11.933], [7.151, 4.893, 5.956], [1.87, 5.605, 8.271], [2.647, 4.184, 8.282], [4.549, 8.046, 6.294], [10.038, 4.964, 7.267], [7.032, 2.616, 9.5], [7.208, 5.176, 9.853], [6.441, 6.539, 9.631], [0.224, 9.252, 5.492], [7.608, 7.674, 9.564], [6.677, 8.81, 7.407], [9.689, 2.186, 12.11], [1.114, 0.074, 5.944], [10.056, 5.0, 5.636], [2.691, 8.866, 8.197], [0.391, 0.531, 7.312], [1.357, 4.426, 11.458], [2.9, 3.749, 11.339], [0.072, 7.45, 7.612], [1.223, 1.496, 5.163], [10.368, 6.009, 9.845], [3.003, 10.263, 12.58], [8.544, 4.627, 5.132], [2.846, 9.328, 9.709], [0.797, 4.043, 5.156], [5.202, 0.944, 11.466], [3.434, 2.932, 5.447], [6.693, 10.128, 9.64], [5.918, 7.465, 6.925], [4.088, 4.281, 7.546], [10.306, 6.548, 5.154], [3.327, 1.532, 15.111], [8.363, 1.619, 7.497], [0.286, 5.98, 8.292], [9.347, 3.743, 10.146], [2.669, 10.062, 5.998], [7.543, 7.284, 16.779], [9.507, 0.617, 8.12], [7.537, 9.067, 8.752], [5.611, 6.534, 8.217], [2.092, 7.518, 5.984], [8.942, 9.605, 8.224], [4.738, 3.371, 6.35], [10.365, 10.248, 12.364], [9.763, 0.89, 9.768], [7.131, 2.637, 7.887], [1.788, 3.089, 7.409], [9.659, 5.068, 12.371], [5.706, 2.26, 7.12], [6.842, 6.506, 5.988], [6.117, 6.738, 16.213], [4.235, 8.647, 10.167], [9.475, 0.741, 11.388], [4.794, 8.018, 11.55], [5.969, 9.049, 12.036], [3.522, 7.74, 12.508], [1.619, 8.811, 10.649], [4.658, 8.549, 15.035], [3.03, 0.417, 10.003], [3.559, 0.837, 11.502], [10.316, 4.802, 10.917], [1.808, 2.898, 5.772], [3.081, 8.616, 6.632], [0.233, 6.06, 17.854], [2.05, 9.612, 23.705], [8.839, 3.204, 19.63], [5.55, 9.61, 23.701], [2.605, 8.717, 19.48], [0.225, 7.319, 19.525], [10.529, 8.717, 17.973], [3.801, 3.212, 23.267], [0.726, 1.371, 15.226], [3.796, 10.318, 19.416], [7.673, 1.186, 17.734], [0.831, 6.172, 15.209], [3.803, 4.682, 21.876], [7.303, 4.681, 21.885], [7.445, 2.365, 15.966], [2.059, 7.169, 23.65], [1.946, 6.208, 20.054], [0.3, 4.685, 21.888], [7.3, 3.208, 23.272], [4.649, 3.584, 16.799], [5.636, 0.668, 20.044], [9.05, 7.168, 23.656], [3.751, 7.12, 19.642], [0.261, 1.919, 19.619], [8.692, 1.63, 14.501], [0.049, 1.045, 17.813], [2.454, 4.217, 13.761], [2.054, 4.361, 23.697], [7.305, 1.956, 21.686], [4.486, 10.482, 15.648], [3.809, 7.21, 21.691], [0.293, 1.959, 21.69], [7.892, 0.393, 11.73], [5.553, 5.799, 22.173], [0.298, 9.93, 21.891], [7.304, 7.208, 21.694], [8.851, 8.573, 19.743], [3.799, 9.93, 21.884], [9.049, 4.359, 23.705], [9.21, 4.657, 18.334], [2.224, 5.852, 16.854], [3.802, 8.461, 23.278], [0.218, 8.07, 16.044], [0.3, 8.464, 23.285], [9.051, 5.8, 22.181], [2.041, 0.865, 19.99], [5.552, 1.916, 23.637], [7.301, 8.46, 23.281], [3.8, 1.955, 21.685], [7.201, 3.922, 17.461], [7.303, 9.928, 21.887], [5.552, 7.166, 23.651], [9.001, 10.021, 18.143], [0.299, 3.212, 23.275], [3.858, 5.758, 18.111], [5.552, 11.044, 22.168], [0.303, 7.211, 21.699], [9.049, 9.611, 23.709], [2.049, 11.047, 22.174], [5.548, 4.358, 23.698], [7.069, 7.649, 19.627], [10.319, 3.79, 14.346], [4.29, 4.483, 11.808], [9.278, 5.93, 20.025], [2.049, 1.92, 23.642], [9.049, 11.048, 22.175], [7.174, 1.972, 19.549], [2.054, 5.801, 22.175], [1.03, 6.957, 12.68], [9.047, 1.917, 23.648], [7.372, 3.854, 14.403], [5.262, 8.577, 19.522], [9.363, 3.3, 16.634], [5.566, 6.688, 10.992], [5.648, 6.25, 13.745], [9.496, 9.863, 15.9], [5.794, 4.515, 13.034], [1.954, 3.754, 16.323], [0.937, 9.11, 14.354], [7.393, 8.712, 17.588], [9.028, 0.682, 19.968], [2.078, 7.757, 16.786], [10.16, 10.741, 14.45], [2.914, 2.253, 11.908], [8.878, 3.235, 13.394], [5.507, 4.55, 18.142], [5.658, 6.013, 19.939], [0.473, 2.556, 16.688], [1.748, 8.68, 12.557], [4.039, 10.55, 17.513], [6.099, 0.999, 15.494], [3.429, 3.269, 15.253], [4.942, 3.395, 14.099], [0.894, 5.192, 13.633], [7.64, 6.289, 18.116], [8.838, 7.185, 15.872], [5.599, 3.329, 19.468], [0.623, 3.486, 18.49]]}, "run_times": ["melt and quench of 2 cells with the learned potential PET-MAD, 64 runs (170 atoms): 3,146 to 6,176 s each on 4 vCPUs (AMD EPYC, Intel Xeon).", "r²SCAN relaxation, 128 runs (170 atoms): 121 to 944 s each on 16 vCPUs (AMD EPYC, Intel Xeon).", "HSE06 single point, 4 runs (170 atoms): 525 to 1,645 s each on 16 vCPUs (AMD EPYC, Intel Xeon)."]}